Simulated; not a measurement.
{"formula": "Ca8P5Cl", "space_group": "I-4", "property": "refractive index and optical absorption", "method": {"name": "r²SCAN by independent particles, moved to HSE06's gap, without excitons, local fields, phonons or spin–orbit coupling", "program": "dft", "known_error": "In our tests on 54 crystals with direct gaps over 1.2 eV, it missed the refractive index measured below the gap by 3% on average, while Abbe numbers were about a quarter too high, and absorption near the edge was often only half the measured."}, "notes": ["The onsets share the error of HSE06's gap. In our tests on 150 semiconductors to which it gave 1 to 4 eV, HSE06 missed the measured gap by 0.3 eV on average, and was up to about 1 eV too narrow in ionic ones.", "The remaining notes are on the crystal's structure and ground state.", "The gap in r²SCAN is typically 20 to 30% too narrow, by our tests."], "values": {"refractive_index_at_long_wavelengths": 2.66, "electronic_permittivity": 7.07, "refractive_index_at_589_nm": 3.03, "refractive_index_at_589_nm_by_polarisation": {"across c": 3.01, "along c": 3.08}, "birefringence_at_long_wavelengths": 0.035, "birefringence_at_589_nm": 0.069, "abbe_number": null, "onset_of_direct_absorption_at_1_per_μm_eV": 2.57, "onset_above_band_gap_eV": 0.19, "onset_of_direct_absorption_at_10_per_μm_eV": 2.78, "direct_absorption_at_589_nm_per_μm": 0, "efficiency_of_an_ideal_solar_cell_0.5_μm_thick_by_direct_absorption_percent": 11.1}, "structure": {"cell": {"a": 8.742, "c": 8.741}, "sites": [["Ca", "8g", 0.0705, 0.1719, 0.3069], ["Ca", "8g", 0.0707, 0.3093, 0.9288], ["P", "2a", 0, 0, 0], ["P", "8g", 0.1335, 0.2488, 0.6186], ["Cl", "2c", 0, 0.5, 0.25]], "relaxed_in": "r²SCAN", "starting_structure": "a calculated one from the Alexandria database"}, "ground_state": {"method": "r²SCAN", "program": "dft", "energy_above_hull_meV_per_atom": 0, "magnetic_order": "none"}, "notes_on_the_results": {"notes": ["Every transition is moved up by 0.40 eV, which makes the least direct gap 2.38 eV, as in HSE06. That is also its band gap.", "The transition across r²SCAN's least direct gap, at Γ, is weak: its Kane energy 2|p|²/m is 0.06 eV, as a mean over polarisations (0.08 across c and 0.00 along c). That is summed over the 2 transitions within about 0.03 eV of the lowest. The first transition at that point whose mean Kane energy is 1 eV or more lies 0.22 eV higher.", "Up to 9 eV, the mean ε₂, smoothed by 0.1 eV, has peaks of 12 at 3.4 eV and 8.5 at 5.4 eV.", "The mean index rises by 0.5366 from 656 to 486 nm, for an Abbe number of 3.8, which doesn't count, since the crystal absorbs at or near those wavelengths.", "Sunlight (AM1.5G) offers 7.8 mA/cm² above the band gap of 2.38 eV, of which a film 500 nm thick on a mirror, with no reflection at its front, absorbs 5.8. With only the radiative loss of a perfect absorber with that gap, a film's efficiency would be 11.1%."]}, "run_times": {"this_property": ["HSE06 single point with band energies (14 atoms, 3×3×3 k-mesh, bands at 4 k-points): 32 s on 16 vCPUs (AMD EPYC).", "r²SCAN single point with independent-particle optics (14 atoms, 4×4×4 k-mesh, 158 bands, k·p interpolation between the k-points): 43 s on 4 vCPUs (AMD EPYC).", "r²SCAN single point with independent-particle optics (14 atoms, 4×4×4 k-mesh, 1 k-point for the optics, 65 empty bands): 25 s on 4 vCPUs (Intel Xeon).", "Together these used 13 vCPU-minutes."]}}